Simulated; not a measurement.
{"property": "binding energies and charge levels of a defect pair", "host": "bixbyite Y₂O₃", "formula": "Y2O3", "space_group": "Ia-3", "defect": "a vacancy of O next to an interstitial H", "symbol": "v_O–H_i", "method": "The defects' values and the gaps are calculated by DFT, and not measured. The main ones are the hybrid HSE06's, with PBE0's and r²SCAN's beside them where those were obtained. The program is the DFT code, a plane-wave PAW code, at 420 eV, with one mean-value k-point in each supercell. In every functional the cell is held at r²SCAN's lattice, and the host's sites and the distances between them are r²SCAN's. At each charge r²SCAN relaxed many starts in the small cell (sites, bonds made or broken, spins and random moves), and the best of those in the main cell. HSE06 then relaxed the best few at the charges that might be stable, with further starts where a carrier might settle on one atom. PBE0, whose gap is wider, relaxed HSE06's lowest states again. Charged cells have Kumagai and Oba's correction (Phys. Rev. B 89, 195205), by our own code, with the static permittivity. Band edges are the perfect crystal's in the same functional, a hybrid's from a coarse mesh plus r²SCAN's change to a fine one, and they aren't shifted to the measured gap. As a check of the size, r²SCAN's lowest structures were relaxed again in the large cell. There is no spin–orbit coupling, dispersion term or vibrational energy. Each run's spin is collinear and fixed. Open shells with no net spin were tried only on dangling bonds in a covalent crystal, or where some moments had turned over by themselves. Holes on separate anions were mostly tried only with parallel spins, so their net spin is undecided.", "known_error": "Against 60 measured levels of pairs, most of them in Si and none a deep one in an oxide, this method's HSE06 missed by 0.09 eV on average and by at most 0.42, so close levels or spins may be in the wrong order, and 14 of the 60 came out metastable or at or beyond a band's edge. Against 18 measured binding energies HSE06 missed by 0.21 eV on average and by at most 0.74, nearly always binding too strongly. Other functionals' values weren't checked against measurements. Levels in wide-gap oxides and nitrides are probably less sure, since they move with the share of exact exchange. The large cell moved about 95% of r²SCAN's levels and bindings by 0.09 eV or less, though it tends to move a layered host's further. Searching 61 defects again, with three times the random moves, found a lower state in HSE06 for 5 of them, by 0.2 to 0.5 eV, and at 7 of 183 stable charges.", "definitions": "The two parts are nearest neighbours of their kinds of site, and an interstitial lies beside its partner or on an atom beside it. A binding energy is the separate parts' energy less the pair's, so it's positive where they attract. At a fixed charge the parts share it in the cheapest way that their counted states allow, which may leave a hole (h⁺) or an electron (e⁻) to the crystal. At a given Fermi level each has its own stable charge, and electrons come and go at that level. A neutral defect is the lowest of its neutral state and its charged ones with their carriers given to the crystal, at the band's edge or self-trapped. Each charge has the lowest sites, shape and spin that were found for it, so a level may join states on unlike sites. Levels are thermodynamic. Stable charges, structures and unlabelled values are HSE06's. A level at or just beyond an edge is of a localised state, and may lie inside the real gap, above all where HSE06's is too narrow. Another functional's values are for the same charges, from its own valence band, and may lie outside its own gap. They're left out where no such state was obtained in it, or its lowest isn't counted. A state isn't counted if a carrier has over 30% of its weight spread on the far half of the atoms, so shallow, hydrogen-like levels are missing, and such a donor or acceptor shows as charged across the gap. Nor is one in which the host breaks down at an extreme charge, by joining its anions with more holes than the parts bring or by further atoms leaving their sites, though most that have a milder charge's shape do count, as do most pairs with v_O at +2. Such states weren't searched in full. A state's energy is its cell's less the perfect cell's, with its electrons exchanged at the valence band's top and no reservoir for its atoms. Its nearest atoms are in Å from its middle. An atom's moment is the spin in its share of the cell, which can be a neighbour's dangling bond's. A small v is a vacancy.", "band_gap_eV": {"HSE06": 5.66, "PBE0": 6.38, "r2SCAN": 4.68}, "binding_energies": {"at_fixed_charge": [{"reaction": "v_O(+2) + H_i(+1) → v_O–H_i(+3)", "binding_eV": {"HSE06": -0.49, "PBE0": -0.49, "r2SCAN": -0.49, "r2SCAN_in_the_large_cell": -0.47}}, {"reaction": "v_O(+2) + H_i(-1) → v_O–H_i(+1)", "binding_eV": {"HSE06": 2.59, "PBE0": 2.6, "r2SCAN": 2.61, "r2SCAN_in_the_large_cell": 2.55}}, {"reaction": "v_O(0) + H_i(-1) → v_O–H_i(-1)", "binding_eV": {"HSE06": 0.07, "PBE0": 0.07, "r2SCAN": 0.07, "r2SCAN_in_the_large_cell": 0.07}}, {"reaction": "v_O(-1) + H_i(-1) → v_O–H_i(-2)", "binding_eV": {"HSE06": -0.12, "PBE0": -0.12, "r2SCAN": -0.13, "r2SCAN_in_the_large_cell": -0.16}}], "by_fermi_level_in_HSE06": [{"fermi_level": "the host's own trapped hole's", "reaction": "v_O(+2) + H_i(+1) → v_O–H_i(+3)", "binding_eV": {"HSE06": -0.49}}, {"fermi_level": "mid-gap", "reaction": "v_O(+2) + H_i(+1) + 2 e⁻ → v_O–H_i(+1)", "binding_eV": {"HSE06": 1.27}}, {"fermi_level": "the conduction band's bottom", "reaction": "v_O(-1) + H_i(-1) → v_O–H_i(-2)", "binding_eV": {"HSE06": -0.12}}], "between_neutral_defects_in_HSE06": {"binding_eV": {"HSE06": 3.09}, "with_their_carriers_in_the_crystal": []}}, "stable_charges_in_HSE06": [3, 1, -1, -2], "charge_transition_levels": [{"transition": "(+3/+1)", "above_valence_band_eV": {"HSE06": 1.95, "PBE0": 2.33, "r2SCAN": 1.11, "r2SCAN_in_the_large_cell": 1.15}, "below_conduction_band_in_HSE06_eV": 3.71}, {"transition": "(+1/-1)", "above_valence_band_eV": {"HSE06": 4.87, "PBE0": 5.26, "r2SCAN": 4.14, "r2SCAN_in_the_large_cell": 4.13}, "below_conduction_band_in_HSE06_eV": 0.78}, {"transition": "(-1/-2)", "above_valence_band_eV": {"HSE06": 5.58, "PBE0": 5.98, "r2SCAN": 4.75, "r2SCAN_in_the_large_cell": 4.76}, "below_conduction_band_in_HSE06_eV": 0.08}], "levels_of_metastable_charges_between": [{"transition": "(+3/+2)", "above_valence_band_eV": {"HSE06": 2.8, "r2SCAN": 2.01}, "below_conduction_band_in_HSE06_eV": 2.85}, {"transition": "(+2/+1)", "above_valence_band_eV": {"HSE06": 1.1, "r2SCAN": 0.21}, "below_conduction_band_in_HSE06_eV": 4.56}, {"transition": "(+1/0)", "above_valence_band_eV": {"HSE06": 4.93, "r2SCAN": 4.14}, "below_conduction_band_in_HSE06_eV": 0.72}, {"transition": "(0/-1)", "above_valence_band_eV": {"HSE06": 4.82, "r2SCAN": 4.14}, "below_conduction_band_in_HSE06_eV": 0.84}], "parts_alone": {"v_O": {"stable_charges_in_HSE06": [2, 1, 0, -1], "charge_transition_levels": [{"transition": "(+2/+1)", "above_valence_band_eV": {"HSE06": 3.05, "PBE0": 3.42, "r2SCAN": 2.26, "r2SCAN_in_the_large_cell": 2.3}, "below_conduction_band_in_HSE06_eV": 2.61}, {"transition": "(+1/0)", "above_valence_band_eV": {"HSE06": 4.18, "PBE0": 4.56, "r2SCAN": 3.48, "r2SCAN_in_the_large_cell": 3.49}, "below_conduction_band_in_HSE06_eV": 1.47}, {"transition": "(0/-1)", "above_valence_band_eV": {"HSE06": 5.39, "PBE0": 5.78, "r2SCAN": 4.55, "r2SCAN_in_the_large_cell": 4.53}, "below_conduction_band_in_HSE06_eV": 0.27}], "levels_at_or_just_beyond_an_edge_in_HSE06": [{"transition": "(-1/-2)", "above_valence_band_eV": {"HSE06": 5.86, "PBE0": 6.26, "r2SCAN": 5.12, "r2SCAN_in_the_large_cell": 5.13}, "below_conduction_band_in_HSE06_eV": -0.2, "below_conduction_band_in_PBE0_eV": 0.12}]}, "H_i": {"stable_charges_in_HSE06": [1, -1], "charge_transition_levels": [{"transition": "(+1/-1)", "above_valence_band_eV": {"HSE06": 3.49, "PBE0": 3.87, "r2SCAN": 2.67, "r2SCAN_in_the_large_cell": 2.66}, "below_conduction_band_in_HSE06_eV": 2.17}], "levels_of_metastable_charges_between": [{"transition": "(+1/0)", "above_valence_band_eV": {"HSE06": 5.18, "r2SCAN": 4.14}, "below_conduction_band_in_HSE06_eV": 0.47}, {"transition": "(0/-1)", "above_valence_band_eV": {"HSE06": 1.79, "r2SCAN": 1.19}, "below_conduction_band_in_HSE06_eV": 3.86}]}}, "states": [{"method": "HSE06", "charge": 3, "stable_for_fermi_levels_eV": [0.0, 1.95], "net_spin_μB": 0, "structure": "One H lies between the sites, with 1 O at 0.99 Å. A 4-fold site of O is empty, 2.86 Å from the H.", "energy_eV": {"HSE06": 545.924}, "of_which_Kumagai_Oba_correction_eV": 1.015, "nearest_atoms": ["H 0.66 1.13 0.56", "O -0.02 1.44 -0.08", "O 2.01 1.71 1.77", "Y 1.00 3.50 0.86", "Y -1.81 -2.42 -2.34", "Y -1.89 0.45 0.99", "Y 0.77 0.41 -2.01", "Y 1.16 -2.07 1.00", "O -0.31 -0.71 2.09", "O 2.04 -0.75 -0.61", "O -0.22 -1.06 -3.26", "O -2.62 -3.32 -0.54", "Y 3.63 0.38 0.82", "Y 1.29 0.36 3.49"], "next_state_found": {"method": "HSE06", "higher_by_eV": {"HSE06": 0.07}, "net_spin_μB": 0, "structure": "One H lies between the sites, with 1 O at 0.99 Å. A 4-fold site of O is empty, 2.77 Å from the H."}}, {"method": "HSE06", "charge": 2, "stable_for_fermi_levels_eV": null, "net_spin_μB": 1, "structure": "One H lies between the sites, with 1 O at 0.98 Å. A 4-fold site of O is empty, 2.90 Å from the H. Its largest moments, in μB, are 0.22 on Y, 0.19 on Y, 0.17 on Y and 0.12 on Y.", "energy_eV": {"HSE06": 548.728}, "of_which_Kumagai_Oba_correction_eV": 0.43}, {"method": "HSE06", "charge": 1, "stable_for_fermi_levels_eV": [1.95, 4.87], "net_spin_μB": 0, "structure": "One H lies on a 4-fold site of O, with 4 Y at 2.35 to 2.46 Å.", "energy_eV": {"HSE06": 549.825}, "of_which_Kumagai_Oba_correction_eV": 0.095, "nearest_atoms": ["H -0.01 -0.01 0.00", "Y -1.20 1.70 1.09", "Y -0.83 -1.45 -1.71", "Y 1.59 -1.45 1.08", "Y 1.57 1.33 -1.32", "O 0.12 2.79 -0.45", "O 0.46 -2.79 -0.36", "O 0.44 0.10 -2.82", "O 2.83 -0.32 -0.45", "O -2.27 0.01 2.05"]}, {"method": "HSE06", "charge": 0, "stable_for_fermi_levels_eV": null, "net_spin_μB": 1, "structure": "One H lies on a 4-fold site of O, with 4 Y at 2.28 to 2.46 Å. Its largest moments, in μB, are 0.17 on Y, 0.14 on H and 0.14 on Y.", "energy_eV": {"HSE06": 554.758}, "of_which_Kumagai_Oba_correction_eV": 0}, {"method": "HSE06", "charge": -1, "stable_for_fermi_levels_eV": [4.87, 5.58], "net_spin_μB": 0, "structure": "One H lies between the sites, with 4 Y at 2.28 to 2.31 Å and 6 O at 2.53 to 2.60 Å. A 4-fold site of O is empty, 4.10 Å from the H.", "energy_eV": {"HSE06": 559.574}, "of_which_Kumagai_Oba_correction_eV": 0.131, "nearest_atoms": ["H 1.47 -1.41 0.20", "Y 0.17 -0.12 -1.16", "Y -2.67 3.06 -1.25", "Y 2.60 -2.90 -1.15", "Y 2.95 -0.05 1.34", "Y 0.11 -2.54 1.70", "Y -2.35 -0.01 1.47", "Y 0.03 2.72 1.10", "O 3.96 -1.36 -0.24", "O 1.02 -3.91 0.16", "O 1.42 -0.96 2.70", "O -1.12 -1.44 0.16", "O 1.38 1.18 0.27", "O 1.55 -1.37 -2.40", "O -1.37 4.27 0.24", "O -1.03 1.52 2.69", "O -3.81 1.45 -2.31"], "next_state_found": {"method": "HSE06", "higher_by_eV": {"HSE06": 0.03}, "net_spin_μB": 0, "structure": "One H lies between the sites, with 4 Y at 2.29 to 2.32 Å and 6 O at 2.54 to 2.59 Å. A 4-fold site of O is empty, 3.77 Å from the H."}}, {"method": "HSE06", "charge": -2, "stable_for_fermi_levels_eV": [5.58, 5.66], "net_spin_μB": 1, "structure": "One H lies between the sites, with 4 Y at 2.29 to 2.32 Å and 6 O at 2.54 to 2.59 Å. A 4-fold site of O is empty, 3.77 Å from the H. Its largest moments, in μB, are 0.21 on Y and 0.12 on Y.", "energy_eV": {"HSE06": 565.157}, "of_which_Kumagai_Oba_correction_eV": 0.469, "nearest_atoms": ["H 1.41 0.03 -1.24", "Y -2.53 -1.17 -0.34", "Y -0.05 1.38 -0.12", "Y -2.53 1.44 2.59", "Y 2.74 1.34 -2.58", "Y 2.75 -1.11 0.25", "Y 0.25 -1.47 -2.57", "Y 0.24 -0.90 2.67", "O 1.85 -2.47 -1.28", "O -1.11 0.07 -1.65", "O 1.45 0.47 1.28", "O 1.46 2.61 -1.17", "O 1.32 0.06 -3.83", "O 4.00 -0.05 -1.28", "O -0.97 2.78 1.56", "O -1.08 0.41 4.07"]}, {"method": "HSE06", "charge": -4, "stable_for_fermi_levels_eV": null, "net_spin_μB": 1, "structure": "One H lies between the sites, with 4 Y at 2.30 to 2.35 Å and 6 O at 2.52 to 2.61 Å. A 4-fold site of O is empty, 4.10 Å from the H. Its largest moments, in μB, are 0.16 on Y and 0.10 on Y.", "energy_eV": {"HSE06": 577.029}, "of_which_Kumagai_Oba_correction_eV": 1.635}, {"method": "HSE06", "charge": -5, "stable_for_fermi_levels_eV": null, "net_spin_μB": 0, "structure": "One H lies between the sites, with 4 Y at 2.29 to 2.39 Å and 6 O at 2.52 to 2.62 Å. A 4-fold site of O is empty, 4.11 Å from the H.", "energy_eV": {"HSE06": 583.757}, "of_which_Kumagai_Oba_correction_eV": 2.595}], "search": {"charges_tried": [-5, -4, -3, -2, -1, 0, 1, 2, 3], "r2SCAN_relaxations_in_the_small_cell": 554, "r2SCAN_relaxations_in_the_main_cell": 61, "HSE06_relaxations": 23}, "host_crystal": {"lattice": "relaxed in r²SCAN", "primitive_cell_Å": ["5.3046 5.3046 5.3046", "5.3046 -5.3046 -5.3046", "-5.3046 5.3046 -5.3046"], "atoms_Å": ["Y 0.0000 0.0000 0.0000", "Y 0.0000 5.3046 0.0000", "Y 0.0000 0.0000 -5.3046", "Y 5.3046 0.0000 0.0000", "Y -2.3069 5.3046 -2.6523", "Y 7.6115 0.0000 -2.6523", "Y 2.3069 0.0000 -2.6523", "Y 2.9977 5.3046 -2.6523", "Y 2.6523 2.9977 0.0000", "Y 2.6523 2.3069 -5.3046", "Y 7.9569 2.3069 0.0000", "Y -2.6523 2.9977 -5.3046", "Y 0.0000 2.6523 -7.6115", "Y 5.3046 2.6523 2.3069", "Y 5.3046 2.6523 -2.9977", "Y 0.0000 2.6523 -2.3069", "O 1.0434 1.4936 -3.9266", "O 4.2612 3.8110 -1.3780", "O -1.0434 3.8110 -3.9266", "O 6.3480 1.4936 -1.3780", "O 1.0434 9.1156 -1.3780", "O 4.2612 -3.8110 -3.9266", "O -1.0434 6.7981 -1.3780", "O 6.3480 -1.4936 -3.9266", "O 1.3780 6.3480 -3.8110", "O 3.9266 -1.0434 -1.4936", "O 1.3780 4.2612 -1.4936", "O 3.9266 1.0434 -3.8110", "O 3.9266 6.3480 3.8110", "O 1.3780 -1.0434 -9.1156", "O 3.9266 4.2612 1.4936", "O 1.3780 1.0434 -6.7981", "O 1.4936 6.6826 1.0434", "O 3.8110 -1.3780 -6.3480", "O 3.8110 6.6826 -1.0434", "O 1.4936 -1.3780 -4.2612", "O 3.8110 3.9266 -4.2612", "O 1.4936 1.3780 -1.0434", "O 1.4936 3.9266 -6.3480", "O 3.8110 1.3780 1.0434"], "static_permittivity_in_r2SCAN_xx_yy_zz": [12.8, 12.8, 12.8], "supercells": {"small": {"atoms": 80, "nearest_image_Å": 10.6}, "main": {"atoms": 160, "nearest_image_Å": 15, "matrix": [[-1, 1, 0], [0, -1, 1], [1, 2, 1]], "k_point": [-0.02, -0.23, -0.25]}, "large": {"atoms": 320, "nearest_image_Å": 18.4}}}, "notes_on_the_results": {"notes_with_values_in_HSE06_unless_they_name_another_method": ["v_O–H_i(+1) is simply that atom on the vacancy's site.", "v_O–H_i(0) is simply that atom on the vacancy's site.", "In HSE06 the host traps a hole by itself, 0.13 eV from the band's edge, so a further one that a defect holds no more than 0.05 eV deeper isn't counted."]}, "run_times": ["search of many r²SCAN relaxations, four at a time, in the small cell, 14 runs (79 to 81 atoms): 861 to 2,474 s each on 16 vCPUs (AMD EPYC, Intel Xeon).", "r²SCAN relaxation, in the main cell, 62 runs: 56 to 463 s each on 8 vCPUs (AMD EPYC, Intel Xeon).", "HSE06 band edges, in the primitive cell (40 atoms): 18 s on 32 vCPUs (AMD EPYC).", "r²SCAN band edges, in the primitive cell, 2 runs (40 atoms): 7 to 10 s each on 32 vCPUs (AMD EPYC).", "HSE06 relaxation, in the main cell, 24 runs: 6 to 22 s each on one H100.", "r²SCAN relaxation, in the large cell, 5 runs: 5 to 14 s each on one H100.", "r²SCAN relaxation, in the large cell: 174 s on 16 vCPUs (AMD EPYC).", "PBE0 relaxation, in the main cell, 6 runs: 6 to 18 s each on one H100.", "PBE0 band edges, in the primitive cell (40 atoms): 13 s on 32 vCPUs (AMD EPYC)."]}